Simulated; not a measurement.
{"fragment": "iPr-amd", "formula": "C8H17N2", "abbreviations": {"iPr-amd": "N,N'-diisopropylacetamidinate, C8H17N2"}, "face": "Cu(111)", "about": "Part of a network of reactions for the thermal atomic layer deposition of Cu on itself. The slab was cut from the crystal at rev-vdW-DF2's lattice (a = 3.608 Å), and is 6.2 Å thick, with its lowest 50% of atoms held. In rev-vdW-DF2's tests of this slab with Cl, CO and an adatom, a finer k-mesh than the energies' moved an energy of adsorption by up to 0.02 eV (1.4%), a wider cell (where the site was the same) by 0.03 eV (2.2%), and more held layers by 0.04 eV (3.0%), where the percentages are of those energies' mean size.", "method": "Plane-wave PAW DFT. rev-vdW-DF2 made the structures and vibrations, from starts that learned potentials proposed, and r²SCAN+rVV10, optB88-vdW and RPBE are single points on those structures. optB88-vdW is close kin to rev-vdW-DF2, so their agreement shows little, and RPBE has no dispersion, so it binds large fragments too weakly. A star marks what is adsorbed. Each fragment is alone in its cell on a clean face, where a film that grows is crowded and rough. Energies are electronic, with no zero-point energy unless they say so. The slab is Cu100, with its lowest 50 atoms held, in a cell of 1.41 nm² by 25 Å, with a dipole correction. Its k-mesh is 2×2 shifted for structures and 3×3 shifted for energies, which are extrapolated from a Gaussian smearing of 0.2 eV. Each energy had a search for lower electronic states. rev-vdW-DF2's also tested for a magnet, and the other methods have spin only where it found one. Free molecules and solids were relaxed in rev-vdW-DF2 too, in cells and meshes of their own, and each method has one cutoff for them and the slab. Atoms count as bonded within 1.22 times the sum of their covalent radii plus 0.1 Å, and hollows of different stacking aren't told apart. Wavenumbers are with the slab held still, so by the reduced mass the stretch of a bond to one of its atoms is too low, by up to about half where that atom is much the lighter.", "search": "The learned potential PET-MAD relaxed 112 starts, which were made by docking it at random sites. It then tried 96 changes to the lowest. Another learned potential relaxed 144 more starts. DFT relaxed 4 of the proposed structures.", "known_errors": ["Against 9 binding energies of H, O and small molecules on Ru, Rh and Ir, derived from measurements, the mean absolute error was 0.33 eV (29% of the mean size) in rev-vdW-DF2, 0.49 (43%) in r²SCAN+rVV10, 0.33 (29%) in optB88-vdW and 0.29 (25%) in RPBE. In rev-vdW-DF2, all of them were too strong. RPBE's error is mostly that of NH₃ and two alkanes, which it binds too weakly or not at all. In rev-vdW-DF2, 7 differences between them of over 0.2 eV (0.61 on average) were 25% off, and 100% had the right sign. So rev-vdW-DF2 missed our pass mark (0.2 eV and 25%, with differences under 50% off and 85% right in sign). Trends between faces are barely tested. No measured case had a halogen, a precursor or a large ligand, or was on Mo or a compound.", "A random 75 early fragments were searched again, about three times as hard and from another seed. In rev-vdW-DF2 that found a state over 0.1 eV lower (3% of a mean formation energy) in 6 of them, by at most 0.8 eV. The larger ones among them had had about 50 to 65 starts on PET-MAD, where later ones have 112."], "formation_energy_eV": {"reaction": "8 CH4(g) + 2 NH3(g) → iPr-amd* + 10.5 H2(g)", "rev-vdW-DF2": 6.01, "r²SCAN+rVV10": 6.56, "optB88-vdW": 5.78, "RPBE": 9.35, "range": "3.57 eV, 52% of their mean size (0.78 eV without RPBE)", "signs": "agree"}, "in_rev-vdW-DF2": {"bonded": "N to 1 Cu (×2)", "bonds_to_the_slab_Å": {"N6–Cu(s)": [1.97], "N17–Cu(s)": [1.97]}, "own_bonds_Å": {"C1–C5": 1.51, "C5–N6": 1.34, "N6–C7": 1.48, "C7–C9": 1.53, "C7–C13": 1.53, "C5–N17": 1.34, "N17–C18": 1.48, "C18–C20": 1.53, "C18–C24": 1.53}, "bader_charge_e": -0.44, "bader_charges_e": {"C1": 0.02, "C5": 1.02, "N6": -1.1, "C7": 0.34, "C9": 0.02, "C13": 0.02, "N17": -1.1, "C18": 0.34, "C20": 0.02, "C24": 0.02}, "work_function_eV": {"clean": 5.04, "with_it": 4.15}, "d_band_centre_of_the_bonded_atoms_when_clean_eV": -2.45, "largest_move_of_a_slab_atom_Å": 0.13, "wavenumbers_cm-1": "30 34 66 66 84 90 137 145 151 161 171 196 222 225 263 266 311 316 384 408 415 435 446 571 575 700 763 791 856 889 890 909 924 925 990 1007 1030 1107 1111 1114 1117 1145 1171 1260 1262 1294 1310 1339 1344 1353 1363 1366 1402 1411 1422 1424 1432 1433 1439 1440 1443 1450 1466 1470 2676 2678 2928 2929 2934 2935 2972 2992 2992 2993 2994 3010 3011 3027 3028 3076 3113", "poses_and_their_eV_above_it_on_the_structures_mesh": [["N to 1 Cu (×2)", 0.0], ["N to 1 Cu (×2)", 0.08], ["N to 1 Cu; N to 2 Cu", 0.09], ["N to 2 Cu; H to 1 Cu; N to 1 Cu", 0.1]], "structure_Å": "C1 0.00 0.00 4.27; H2 -0.93 0.54 4.49; H3 -0.06 -0.98 4.74; H4 0.82 0.54 4.74; C5 0.18 -0.10 2.77; N6 -0.35 -1.13 2.10; C7 -1.02 -2.28 2.76; H8 -1.39 -2.88 1.90; C9 -0.06 -3.23 3.48; H10 0.35 -2.82 4.41; H11 -0.58 -4.16 3.72; H12 0.79 -3.47 2.82; C13 -2.30 -1.95 3.54; H14 -2.11 -1.54 4.54; H15 -2.91 -1.23 2.98; H16 -2.89 -2.87 3.66; N17 0.81 0.87 2.10; C18 1.47 2.02 2.76; H19 1.81 2.64 1.90; C20 0.55 2.96 3.54; H21 -0.38 3.14 2.98; H22 1.06 3.93 3.66; H23 0.29 2.60 4.54; C24 2.77 1.65 3.48; H25 3.33 2.57 3.72; H26 2.62 1.09 4.41; H27 3.41 1.04 2.81; Cu(s) -0.34 -1.28 0.13; Cu(s) 0.94 0.93 0.13"}, "run_times": ["a search for a fragment's poses with the learned potential PET-MAD (127 atoms): 1,920 s on 16 vCPUs (Intel Xeon).", "relaxations with a learned potential, and not DFT (127 atoms): 28 s on one shared H100.", "rev-vdW-DF2 relaxation of a slab, 5 runs (100 to 127 atoms): 52 to 1,026 s each on 16 vCPUs (AMD EPYC, Intel Xeon).", "rev-vdW-DF2 single point on a slab, with a search for lower electronic states, 3 runs (100 to 127 atoms): 39 to 812 s each on 16 vCPUs (AMD EPYC, Intel Xeon).", "r²SCAN+rVV10 single point on a slab, with a search for lower electronic states, 2 runs (100 to 127 atoms): 264 to 1,093 s each on 16 vCPUs (AMD EPYC, Intel Xeon).", "optB88-vdW single point on a slab, with a search for lower electronic states, 2 runs (100 to 127 atoms): 194 to 211 s each on 16 vCPUs (Intel Xeon).", "RPBE single point on a slab, with a search for lower electronic states, 2 runs (100 to 127 atoms): 118 to 126 s each on 16 vCPUs (Intel Xeon).", "rev-vdW-DF2 force constants of an adsorbate by finite differences in the DFT code, 5 runs (127 atoms): 1,101 to 3,497 s each on 16 vCPUs (AMD EPYC, Intel Xeon)."]}